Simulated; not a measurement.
{"formula": "Ti2GaN", "space_group": "P6_3/mmc", "property": "relaxed structure and ground state", "method": {"name": "PBE0", "program": "dft", "in_general": "The crystal is relaxed with density functional theory in a plane-wave PAW code, using PBE0, a hybrid functional with a quarter of exact exchange, with spin. DFT starts from a learned potential's guess (PET-MAD or PET-OMat) where that lies near the starting structure, and from the starting structure too where the guess goes far. A few collinear magnetic orders are tried wherever a moment survives, and the relaxation keeps the starting symmetry unless such an order lowers it. All this is at 0 K, for perfectly ordered crystals, without zero-point energy, spin–orbit coupling, a Hubbard U or long-range dispersion forces. Here r²SCAN relaxes each crystal first and searches its magnetic orders. PBE0 then relaxes it again on a coarser k-mesh, and its energy is corrected to the usual mesh by the change that r²SCAN shows between the two. In HSE06, where we tested it, that leaves an error of about 2 meV per atom in an insulator, and up to 20 in a metal. Where both functionals give a crystal no moments and a gap of over 0.15 eV, and r²SCAN shows that the coarser mesh displaces its structure, that is corrected in the same way."}, "notes": ["PBE0 began from r²SCAN's result, and ran on a coarser k-mesh. Its energy is corrected to the usual mesh by the change that r²SCAN shows between the two, which in a metal leaves it uncertain by 5 to 20 meV per atom."], "structure": {"cell": {"a": 2.978, "c": 13.266}, "sites": [["Ti", "4f", "1/3", "2/3", 0.5863], ["Ga", "2c", "1/3", "2/3", 0.25], ["N", "2a", 0, 0, 0]], "relaxed_in": "PBE0", "starting_structure": "a calculated one from the Materials Project", "before_relaxation": {"space_group": "P6_3/mmc", "cell": {"a": 3.001, "c": 13.27}, "sites": [["Ti", "4f", "1/3", "2/3", 0.5872], ["Ga", "2c", "1/3", "2/3", 0.25], ["N", "2a", 0, 0, 0]]}}, "values": {"volume_Å3_per_atom": 12.73, "density_g_per_cm3": 5.85, "band_gap_eV": 0.0, "magnetic_order": "none"}, "notes_on_the_results": {"notes": ["Relaxed Ti₂GaN: space group P6_3/mmc, 8 atoms in the primitive cell, 12.73 Å³ per atom, 5.85 g/cm³", "Neighbours: Ti has 3 N at 2.07 Å, 3 Ga at 2.77 Å and 9 Ti (3 at 2.86 and 6 at 2.98 Å). Ga has 6 Ti at 2.77 Å and 6 Ga at 2.98 Å [anticuboctahedron]. N has 6 Ti at 2.07 Å [NTi₆ octahedron].", "Formation energy: −1.297 eV per atom, from ω-Ti (space group P6/mmm; PBE0 puts this form 12 meV per atom lower than hcp Ti), α-Ga (space group Cmce) and N₂ molecules.", "Magnetism: no moments. No lower state with moments came from a search in r²SCAN, or from a start with high spins in PBE0.", "r²SCAN had relaxed the crystal to 12.89 Å³ per atom.", "Band gap (PBE0): none, so it is a metal."]}, "run_times": {"this_calculation": ["r²SCAN single point, 7 runs (8 atoms): from 4 s (432 k-points, light settings) to 12 s (1,156 k-points) on 4 vCPUs (AMD EPYC), summing to 51 s.", "r²SCAN relaxation (8 atoms, 432 k-points, 6 steps): 6 s on 4 vCPUs (AMD EPYC).", "r²SCAN relaxation (8 atoms, 1,156 k-points, 4 steps): 7 s on 16 vCPUs (AMD EPYC).", "PBE0 single point, 4 runs (8 atoms, 162 k-points): from 25 s to 1.8 min (spin-polarised) on 16 vCPUs, summing to 4.0 min.", "PBEsol+U single point (8 atoms, 50 k-points, spin-polarised): 3 s on 4 vCPUs (AMD EPYC).", "PBEsol+U search for the lowest filling of the orbitals (8 atoms, 50 k-points, spin-polarised, light settings): 12 s on 4 vCPUs (AMD EPYC).", "PBEsol+U single point (8 atoms, 50 k-points, spin-polarised): 4 s on 4 vCPUs (AMD EPYC).", "PBE0 relaxation (8 atoms, 162 k-points, 5 steps): 87 s on 16 vCPUs (AMD EPYC).", "Together these used 93 vCPU-minutes."]}}